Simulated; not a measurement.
{"material": "amorphous Zr₀.₈Si₀.₂O₂ on 4H-SiC", "family": "amorphous insulators on GaN and silicon carbide", "design": {"channel": "4H-SiC", "host": "Zr", "guest": "Si", "share": 0.2, "nitrogen": 0}, "what": "one periodic stack of amorphous Zr₀.₈Si₀.₂O₂ and 4H-SiC(0001), with two interfaces", "formula": "Zr24C120H24O72Si126", "method": "Quenched from the melt with the learned potential PET-MAD, and partly relaxed in r²SCAN with the channel's inner planes held. The barriers use this stack's line-up, HSE06 edges for the channel, and dielectric-dependent PBE0 edges for the vibrating glass. The channel is two mirrored halves, whose backs are capped with hydrogen and face each other across a gap.", "check_against_measurements": {"summary": "Barriers for holes were compared with 18 photoemission values from three groups, mostly of simple oxides on GaN. A change of insulator within one group's values was 0.63 eV off, against 1.03 eV for predicting no change, but among the metal oxides alone it was hardly better than predicting no change. Barriers for electrons failed the same check (1.6 eV off, no better than no change), and oxynitrides, the interface's own dipole and the other properties are unchecked.", "properties": {"barrier for holes": {"bar": "missed, with an error in a change of 0.63 eV, where 0.5 was allowed and predicting no change gives 1.03", "least_change_taken_as_resolved": "0.65 eV"}}, "failed": {"barrier for electrons": "an error in a change of 1.63 eV, against a bar of 0.50 and 1.60 for predicting no change"}}, "known_limit": "Against 12 measured cases on GaN and SiC, ten of this method's conduction edges were within about 0.8 eV, as often high as low. MgO's was about 3 eV too low, and that of an oxide of Al and Ti 1.5 eV too high. So a change in the barrier for electrons between insulators was no better than predicting none.", "caveats": ["By our own rule, a cell is partly crystallised if its cations' strongest Bragg peak is over half a perfect crystal's. Glassy ones have 0.15 to 0.4 of it, and some lie between.", "The hybrid's gaps of these glasses can miss those of real films by about 2 eV either way. Silica's is 9.9 eV against a measured 8.9 (Afanas'ev and Stesmans, 2000), and MgO's barriers on GaN are 2.3 eV for holes and 0.1 for electrons, against a measured 1.2 and 2.8 (Supardan and colleagues, 2019)."], "quench_ps": 13.8, "partly_crystallised": false, "strongest_bragg_peak_of_the_cations": 0.259, "barriers_ev": {"electrons": 1.139, "holes": 1.825}, "r2scan_gap_at_one_k_point_ev": 2.83, "largest_force_left_ev_angstrom": 0.076, "structure_from_learned_potential": {"lattice_angstrom": [[9.228, 5.328, 0.0], [-9.228, 5.328, 0.0], [0.0, 0.0, 43.594]], "sites_fractional": [["Si", 0.9975, 0.5017, 0.6293], ["Si", 0.1657, 0.838, 0.6298], ["Si", 0.997, 0.0025, 0.6293], ["Si", 0.1622, 0.3371, 0.6299], ["Si", 0.3343, 0.6677, 0.6308], ["Si", 0.3324, 0.1695, 0.6249], ["Si", 0.4968, 0.5008, 0.6283], ["Si", 0.6654, 0.8412, 0.6301], ["Si", 0.4969, 0.0018, 0.6269], ["Si", 0.6668, 0.3374, 0.6264], ["Si", 0.8342, 0.6694, 0.6292], ["Si", 0.8317, 0.1721, 0.6308], ["C", 0.1667, 0.6699, 0.6163], ["C", 0.3304, 0.0012, 0.6133], ["C", 0.1641, 0.1697, 0.6149], ["C", 0.3316, 0.5009, 0.6147], ["C", 0.4974, 0.8346, 0.6143], ["C", 0.4998, 0.3373, 0.6125], ["C", 0.665, 0.6699, 0.6162], ["C", 0.8328, 0.0057, 0.615], ["C", 0.666, 0.1691, 0.6142], ["C", 0.8332, 0.5034, 0.6139], ["C", 0.9996, 0.8364, 0.6144], ["C", 0.9969, 0.3352, 0.6147], ["Si", 0.1668, 0.6673, 0.5718], ["Si", 0.3324, 0.9994, 0.5702], ["Si", 0.1655, 0.1672, 0.571], ["Si", 0.333, 0.5002, 0.5712], ["Si", 0.4994, 0.833, 0.5711], ["Si", 0.5001, 0.3345, 0.5698], ["Si", 0.6662, 0.6674, 0.5716], ["Si", 0.8332, 0.0013, 0.5715], ["Si", 0.6672, 0.167, 0.5708], ["Si", 0.8337, 0.5008, 0.5707], ["Si", 1.0, 0.8338, 0.5712], ["Si", 0.9992, 0.3333, 0.5713], ["C", 0.1667, 0.5, 0.5565], ["C", 0.3333, 0.8333, 0.5565], ["C", 0.1667, 1.0, 0.5565], ["C", 0.3333, 0.3333, 0.5565], ["C", 0.5, 0.6667, 0.5565], ["C", 0.5, 0.1667, 0.5565], ["C", 0.6667, 0.5, 0.5565], ["C", 0.8333, 0.8333, 0.5565], ["C", 0.6667, 1.0, 0.5565], ["C", 0.8333, 0.3333, 0.5565], ["C", 0.0, 0.6667, 0.5565], ["C", 0.0, 0.1667, 0.5565], ["Si", 0.1667, 0.5, 0.5131], ["Si", 0.3333, 0.8333, 0.5131], ["Si", 0.1667, 1.0, 0.5131], ["Si", 0.3333, 0.3333, 0.5131], ["Si", 0.5, 0.6667, 0.5131], ["Si", 0.5, 0.1667, 0.5131], ["Si", 0.6667, 0.5, 0.5131], ["Si", 0.8333, 0.8333, 0.5131], ["Si", 0.6667, 1.0, 0.5131], ["Si", 0.8333, 0.3333, 0.5131], ["Si", 0.0, 0.6667, 0.5131], ["Si", 0.0, 0.1667, 0.5131], ["C", 0.1667, 0.6667, 0.4986], ["C", 0.3333, 0.0, 0.4986], ["C", 0.1667, 0.1667, 0.4986], ["C", 0.3333, 0.5, 0.4986], ["C", 0.5, 0.8333, 0.4986], ["C", 0.5, 0.3333, 0.4986], ["C", 0.6667, 0.6667, 0.4986], ["C", 0.8333, 0.0, 0.4986], ["C", 0.6667, 0.1667, 0.4986], ["C", 0.8333, 0.5, 0.4986], ["C", 0.0, 0.8333, 0.4986], ["C", 0.0, 0.3333, 0.4986], ["Si", 0.1667, 0.6667, 0.4553], ["Si", 0.3333, 0.0, 0.4553], ["Si", 0.1667, 0.1667, 0.4553], ["Si", 0.3333, 0.5, 0.4553], ["Si", 0.5, 0.8333, 0.4553], ["Si", 0.5, 0.3333, 0.4553], ["Si", 0.6667, 0.6667, 0.4553], ["Si", 0.8333, 0.0, 0.4553], ["Si", 0.6667, 0.1667, 0.4553], ["Si", 0.8333, 0.5, 0.4553], ["Si", 0.0, 0.8333, 0.4553], ["Si", 0.0, 0.3333, 0.4553], ["C", 1.0, 0.5, 0.441], ["C", 0.1667, 0.8333, 0.441], ["C", 0.0, 0.0, 0.441], ["C", 0.1667, 0.3333, 0.441], ["C", 0.3333, 0.6667, 0.441], ["C", 0.3333, 0.1667, 0.441], ["C", 0.5, 0.5, 0.441], ["C", 0.6667, 0.8333, 0.441], ["C", 0.5, 1.0, 0.441], ["C", 0.6667, 0.3333, 0.441], ["C", 0.8333, 0.6667, 0.441], ["C", 0.8333, 0.1667, 0.441], ["Si", 1.0, 0.5, 0.3976], ["Si", 0.1667, 0.8333, 0.3976], ["Si", 0.0, 0.0, 0.3976], ["Si", 0.1667, 0.3333, 0.3976], ["Si", 0.3333, 0.6667, 0.3976], ["Si", 0.3333, 0.1667, 0.3976], ["Si", 0.5, 0.5, 0.3976], ["Si", 0.6667, 0.8333, 0.3976], ["Si", 0.5, 1.0, 0.3976], ["Si", 0.6667, 0.3333, 0.3976], ["Si", 0.8333, 0.6667, 0.3976], ["Si", 0.8333, 0.1667, 0.3976], ["C", 0.1667, 0.6667, 0.3831], ["C", 0.3333, 0.0, 0.3831], ["C", 0.1667, 0.1667, 0.3831], ["C", 0.3333, 0.5, 0.3831], ["C", 0.5, 0.8333, 0.3831], ["C", 0.5, 0.3333, 0.3831], ["C", 0.6667, 0.6667, 0.3831], ["C", 0.8333, 0.0, 0.3831], ["C", 0.6667, 0.1667, 0.3831], ["C", 0.8333, 0.5, 0.3831], ["C", 0.0, 0.8333, 0.3831], ["C", 0.0, 0.3333, 0.3831], ["H", 0.1667, 0.6667, 0.3586], ["H", 0.3333, 0.0, 0.3586], ["H", 0.1667, 0.1667, 0.3586], ["H", 0.3333, 0.5, 0.3586], ["H", 0.5, 0.8333, 0.3586], ["H", 0.5, 0.3333, 0.3586], ["H", 0.6667, 0.6667, 0.3586], ["H", 0.8333, 0.0, 0.3586], ["H", 0.6667, 0.1667, 0.3586], ["H", 0.8333, 0.5, 0.3586], ["H", 0.0, 0.8333, 0.3586], ["H", 0.0, 0.3333, 0.3586], ["Si", 0.9994, 0.5039, 0.9994], ["Si", 0.1668, 0.8331, 0.0015], ["Si", 0.001, 0.0019, 0.9992], ["Si", 0.1652, 0.3321, 0.9985], ["Si", 0.3359, 0.6692, 0.0001], ["Si", 0.3336, 0.1687, 0.0001], ["Si", 0.5031, 0.4998, 0.0003], ["Si", 0.6636, 0.8304, 0.9989], ["Si", 0.5005, 0.0, 0.0013], ["Si", 0.6659, 0.3308, 0.0003], ["Si", 0.8334, 0.6678, 0.0019], ["Si", 0.8359, 0.1672, 0.0011], ["C", 0.1678, 0.6668, 0.0145], ["C", 0.333, 0.0006, 0.0141], ["C", 0.1672, 0.1677, 0.0143], ["C", 0.3344, 0.5001, 0.0131], ["C", 0.5005, 0.8342, 0.0149], ["C", 0.5011, 0.3332, 0.0147], ["C", 0.6668, 0.6669, 0.0146], ["C", 0.8322, 0.9978, 0.0139], ["C", 0.6676, 0.1662, 0.0147], ["C", 0.8318, 0.4987, 0.0146], ["C", 0.0015, 0.8353, 0.0147], ["C", 0.0012, 0.3372, 0.0138], ["Si", 0.1668, 0.6663, 0.0579], ["Si", 0.3329, 0.0, 0.0579], ["Si", 0.1667, 0.167, 0.0575], ["Si", 0.3333, 0.4998, 0.0572], ["Si", 0.5003, 0.8335, 0.058], ["Si", 0.5002, 0.3336, 0.0579], ["Si", 0.6666, 0.6668, 0.0579], ["Si", 0.833, 0.9993, 0.0574], ["Si", 0.6669, 0.1666, 0.058], ["Si", 0.8329, 0.4993, 0.0579], ["Si", 0.0004, 0.8342, 0.058], ["Si", 0.0005, 0.3345, 0.0574], ["C", 0.1667, 0.5, 0.0721], ["C", 0.3333, 0.8333, 0.0721], ["C", 0.1667, 1.0, 0.0721], ["C", 0.3333, 0.3333, 0.0721], ["C", 0.5, 0.6667, 0.0721], ["C", 0.5, 0.1667, 0.0721], ["C", 0.6667, 0.5, 0.0721], ["C", 0.8333, 0.8333, 0.0721], ["C", 0.6667, 1.0, 0.0721], ["C", 0.8333, 0.3333, 0.0721], ["C", 0.0, 0.6667, 0.0721], ["C", 0.0, 0.1667, 0.0721], ["Si", 0.1667, 0.5, 0.1155], ["Si", 0.3333, 0.8333, 0.1155], ["Si", 0.1667, 1.0, 0.1155], ["Si", 0.3333, 0.3333, 0.1155], ["Si", 0.5, 0.6667, 0.1155], ["Si", 0.5, 0.1667, 0.1155], ["Si", 0.6667, 0.5, 0.1155], ["Si", 0.8333, 0.8333, 0.1155], ["Si", 0.6667, 1.0, 0.1155], ["Si", 0.8333, 0.3333, 0.1155], ["Si", 0.0, 0.6667, 0.1155], ["Si", 0.0, 0.1667, 0.1155], ["C", 0.1667, 0.6667, 0.13], ["C", 0.3333, 0.0, 0.13], ["C", 0.1667, 0.1667, 0.13], ["C", 0.3333, 0.5, 0.13], ["C", 0.5, 0.8333, 0.13], ["C", 0.5, 0.3333, 0.13], ["C", 0.6667, 0.6667, 0.13], ["C", 0.8333, 0.0, 0.13], ["C", 0.6667, 0.1667, 0.13], ["C", 0.8333, 0.5, 0.13], ["C", 0.0, 0.8333, 0.13], ["C", 0.0, 0.3333, 0.13], ["Si", 0.1667, 0.6667, 0.1733], ["Si", 0.3333, 0.0, 0.1733], ["Si", 0.1667, 0.1667, 0.1733], ["Si", 0.3333, 0.5, 0.1733], ["Si", 0.5, 0.8333, 0.1733], ["Si", 0.5, 0.3333, 0.1733], ["Si", 0.6667, 0.6667, 0.1733], ["Si", 0.8333, 0.0, 0.1733], ["Si", 0.6667, 0.1667, 0.1733], ["Si", 0.8333, 0.5, 0.1733], ["Si", 0.0, 0.8333, 0.1733], ["Si", 0.0, 0.3333, 0.1733], ["C", 1.0, 0.5, 0.1876], ["C", 0.1667, 0.8333, 0.1876], ["C", 0.0, 0.0, 0.1876], ["C", 0.1667, 0.3333, 0.1876], ["C", 0.3333, 0.6667, 0.1876], ["C", 0.3333, 0.1667, 0.1876], ["C", 0.5, 0.5, 0.1876], ["C", 0.6667, 0.8333, 0.1876], ["C", 0.5, 1.0, 0.1876], ["C", 0.6667, 0.3333, 0.1876], ["C", 0.8333, 0.6667, 0.1876], ["C", 0.8333, 0.1667, 0.1876], ["Si", 1.0, 0.5, 0.231], ["Si", 0.1667, 0.8333, 0.231], ["Si", 0.0, 0.0, 0.231], ["Si", 0.1667, 0.3333, 0.231], ["Si", 0.3333, 0.6667, 0.231], ["Si", 0.3333, 0.1667, 0.231], ["Si", 0.5, 0.5, 0.231], ["Si", 0.6667, 0.8333, 0.231], ["Si", 0.5, 1.0, 0.231], ["Si", 0.6667, 0.3333, 0.231], ["Si", 0.8333, 0.6667, 0.231], ["Si", 0.8333, 0.1667, 0.231], ["C", 0.1667, 0.6667, 0.2455], ["C", 0.3333, 0.0, 0.2455], ["C", 0.1667, 0.1667, 0.2455], ["C", 0.3333, 0.5, 0.2455], ["C", 0.5, 0.8333, 0.2455], ["C", 0.5, 0.3333, 0.2455], ["C", 0.6667, 0.6667, 0.2455], ["C", 0.8333, 0.0, 0.2455], ["C", 0.6667, 0.1667, 0.2455], ["C", 0.8333, 0.5, 0.2455], ["C", 0.0, 0.8333, 0.2455], ["C", 0.0, 0.3333, 0.2455], ["H", 0.1667, 0.6667, 0.27], ["H", 0.3333, 0.0, 0.27], ["H", 0.1667, 0.1667, 0.27], ["H", 0.3333, 0.5, 0.27], ["H", 0.5, 0.8333, 0.27], ["H", 0.5, 0.3333, 0.27], ["H", 0.6667, 0.6667, 0.27], ["H", 0.8333, 0.0, 0.27], ["H", 0.6667, 0.1667, 0.27], ["H", 0.8333, 0.5, 0.27], ["H", 0.0, 0.8333, 0.27], ["H", 0.0, 0.3333, 0.27], ["Zr", 0.6393, 0.9965, 0.6971], ["O", 0.304, 0.1215, 0.7715], ["Zr", 0.2792, 0.1845, 0.8169], ["O", 0.1554, 0.8139, 0.9627], ["O", 0.5502, 0.9592, 0.9083], ["O", 0.3488, 0.3566, 0.8502], ["Zr", 0.2517, 0.6534, 0.8586], ["O", 0.9474, 0.9747, 0.8961], ["O", 0.6508, 0.3424, 0.6643], ["O", 0.4369, 0.5638, 0.7364], ["Zr", 0.9324, 0.3684, 0.703], ["Zr", 0.4377, 0.0684, 0.8676], ["O", 0.6017, 0.8539, 0.7275], ["O", 0.8406, 0.17, 0.9635], ["Si", 0.9922, 0.6786, 0.9484], ["Si", 0.5036, 0.3289, 0.6781], ["O", 0.8475, 0.6758, 0.6663], ["O", 0.704, 0.5206, 0.8371], ["O", 0.9278, 0.8054, 0.8409], ["Zr", 0.3434, 0.0225, 0.6967], ["O", 0.2227, 0.0283, 0.8498], ["Zr", 0.5425, 0.548, 0.8255], ["O", 0.4983, 0.0016, 0.9631], ["Zr", 0.543, 0.8749, 0.8189], ["O", 0.3467, 0.684, 0.9624], ["O", 0.4892, 0.0055, 0.6644], ["Si", 0.7697, 0.1015, 0.7657], ["O", 0.8712, 0.3957, 0.8317], ["O", 0.4826, 0.2625, 0.712], ["O", 0.1536, 0.2729, 0.8991], ["Zr", 0.9084, 0.9383, 0.8083], ["O", 0.8087, 0.9737, 0.7712], ["O", 0.6774, 0.7215, 0.7982], ["O", 0.6187, 0.0487, 0.7858], ["O", 0.9933, 0.7143, 0.9136], ["O", 0.2283, 0.823, 0.7643], ["O", 0.1941, 0.432, 0.7814], ["O", 0.7525, 0.9375, 0.8385], ["O", 0.3772, 0.8716, 0.8424], ["O", 0.6405, 0.8062, 0.9621], ["Zr", 0.0547, 0.3668, 0.8143], ["O", 0.1578, 0.9539, 0.7243], ["O", 0.343, 0.6537, 0.6677], ["O", 0.9937, 0.9976, 0.6669], ["O", 0.3582, 0.1837, 0.6631], ["O", 0.665, 0.8646, 0.6666], ["Zr", 0.6495, 0.7293, 0.7507], ["O", 0.6556, 0.3133, 0.9623], ["O", 0.1503, 0.4455, 0.8546], ["O", 0.8706, 0.2407, 0.7873], ["O", 0.6426, 0.5233, 0.7452], ["O", 0.1554, 0.3461, 0.6669], ["O", 0.9823, 0.4911, 0.6665], ["Zr", 0.2397, 0.6352, 0.7687], ["Zr", 0.9209, 0.6072, 0.8249], ["O", 0.0667, 0.1528, 0.8175], ["O", 0.3464, 0.1781, 0.9625], ["O", 0.5954, 0.2363, 0.9056], ["Si", 0.7587, 0.4741, 0.7565], ["O", 0.8352, 0.1445, 0.9072], ["O", 0.9962, 0.5344, 0.9617], ["Zr", 0.4892, 0.3149, 0.933], ["O", 0.4723, 0.0006, 0.7212], ["Zr", 0.3485, 0.8438, 0.9304], ["Zr", 0.6758, 0.1451, 0.933], ["O", 0.4396, 0.7435, 0.783], ["O", 0.0532, 0.915, 0.784], ["O", 0.1726, 0.8609, 0.6678], ["O", 0.1258, 0.5986, 0.8089], ["O", 0.3349, 0.6801, 0.9044], ["Zr", 0.7503, 0.9498, 0.8839], ["O", 0.6435, 0.7528, 0.9002], ["O", 0.6282, 0.0858, 0.849], ["O", 0.1319, 0.5016, 0.7234], ["O", 0.8358, 0.7971, 0.7272], ["O", 0.513, 0.4979, 0.9622], ["O", 0.436, 0.4555, 0.9072], ["O", 0.4806, 0.2027, 0.831], ["Zr", 0.4974, 0.6517, 0.9309], ["O", 0.0034, 0.0116, 0.9621], ["O", 0.4854, 0.4679, 0.6678], ["O", 0.6522, 0.3249, 0.7746], ["Si", 0.3102, 0.3212, 0.8859], ["O", 0.0808, 0.6948, 0.8598], ["O", 0.7921, 0.156, 0.7298], ["Zr", 0.2914, 0.4899, 0.7], ["Zr", 0.0633, 0.8667, 0.8783], ["O", 0.149, 0.3181, 0.9616], ["O", 0.8805, 0.5906, 0.7795], ["Zr", 0.6809, 0.2413, 0.814], ["O", 0.3526, 0.1998, 0.897], ["O", 0.8353, 0.4483, 0.7267], ["O", 0.8522, 0.6739, 0.9645], ["O", 0.8207, 0.1822, 0.669], ["O", 0.2597, 0.3052, 0.7204], ["O", 0.2721, 0.9204, 0.8994], ["Si", 0.1876, 0.9481, 0.7618], ["Zr", 0.4178, 0.3547, 0.7484], ["O", 0.4235, 0.3904, 0.795], ["Zr", 0.0121, 0.1581, 0.9313], ["Zr", 0.9684, 0.8398, 0.6943], ["O", 0.4593, 0.6749, 0.8432]]}, "structure_after_r2scan": {"lattice_angstrom": [[9.228, 5.328, 0.0], [-9.228, 5.328, 0.0], [0.0, 0.0, 43.594]], "sites_fractional": [["Si", 0.9977, 0.5, 0.6292], ["Si", 0.1665, 0.8363, 0.6295], ["Si", 0.9978, 0.0007, 0.6292], ["Si", 0.1621, 0.3354, 0.6302], ["Si", 0.3358, 0.6658, 0.6308], ["Si", 0.3332, 0.1676, 0.6251], ["Si", 0.4978, 0.4984, 0.6282], ["Si", 0.6664, 0.8393, 0.6296], ["Si", 0.4981, 0.0004, 0.6268], ["Si", 0.6676, 0.3361, 0.626], ["Si", 0.8348, 0.6681, 0.629], ["Si", 0.8321, 0.1697, 0.6303], ["C", 0.1676, 0.6682, 0.6164], ["C", 0.3314, 0.0, 0.6133], ["C", 0.1651, 0.1687, 0.6152], ["C", 0.332, 0.4987, 0.6149], ["C", 0.4981, 0.8332, 0.6142], ["C", 0.5, 0.3354, 0.6124], ["C", 0.6653, 0.668, 0.6161], ["C", 0.8338, 0.0039, 0.6147], ["C", 0.6665, 0.1679, 0.6141], ["C", 0.834, 0.5023, 0.6138], ["C", 0.0002, 0.8351, 0.6143], ["C", 0.9976, 0.3339, 0.6146], ["Si", 0.167, 0.667, 0.5719], ["Si", 0.3324, 0.9991, 0.5703], ["Si", 0.1657, 0.1671, 0.5712], ["Si", 0.333, 0.4996, 0.5713], ["Si", 0.4993, 0.8327, 0.5711], ["Si", 0.5, 0.3341, 0.5699], ["Si", 0.6662, 0.6669, 0.5716], ["Si", 0.8335, 0.001, 0.5714], ["Si", 0.6673, 0.1667, 0.5708], ["Si", 0.8339, 0.5007, 0.5707], ["Si", 0.0001, 0.8335, 0.5711], ["Si", 0.9993, 0.333, 0.5713], ["C", 0.1667, 0.5, 0.5565], ["C", 0.3333, 0.8333, 0.5565], ["C", 0.1667, 1.0, 0.5565], ["C", 0.3333, 0.3333, 0.5565], ["C", 0.5, 0.6667, 0.5565], ["C", 0.5, 0.1667, 0.5565], ["C", 0.6667, 0.5, 0.5565], ["C", 0.8333, 0.8333, 0.5565], ["C", 0.6667, 1.0, 0.5565], ["C", 0.8333, 0.3333, 0.5565], ["C", 0.0, 0.6667, 0.5565], ["C", 0.0, 0.1667, 0.5565], ["Si", 0.1667, 0.5, 0.5131], ["Si", 0.3333, 0.8333, 0.5131], ["Si", 0.1667, 1.0, 0.5131], ["Si", 0.3333, 0.3333, 0.5131], ["Si", 0.5, 0.6667, 0.5131], ["Si", 0.5, 0.1667, 0.5131], ["Si", 0.6667, 0.5, 0.5131], ["Si", 0.8333, 0.8333, 0.5131], ["Si", 0.6667, 1.0, 0.5131], ["Si", 0.8333, 0.3333, 0.5131], ["Si", 0.0, 0.6667, 0.5131], ["Si", 0.0, 0.1667, 0.5131], ["C", 0.1667, 0.6667, 0.4986], ["C", 0.3333, 0.0, 0.4986], ["C", 0.1667, 0.1667, 0.4986], ["C", 0.3333, 0.5, 0.4986], ["C", 0.5, 0.8333, 0.4986], ["C", 0.5, 0.3333, 0.4986], ["C", 0.6667, 0.6667, 0.4986], ["C", 0.8333, 0.0, 0.4986], ["C", 0.6667, 0.1667, 0.4986], ["C", 0.8333, 0.5, 0.4986], ["C", 0.0, 0.8333, 0.4986], ["C", 0.0, 0.3333, 0.4986], ["Si", 0.1667, 0.6667, 0.4553], ["Si", 0.3333, 0.0, 0.4553], ["Si", 0.1667, 0.1667, 0.4553], ["Si", 0.3333, 0.5, 0.4553], ["Si", 0.5, 0.8333, 0.4553], ["Si", 0.5, 0.3333, 0.4553], ["Si", 0.6667, 0.6667, 0.4553], ["Si", 0.8333, 0.0, 0.4553], ["Si", 0.6667, 0.1667, 0.4553], ["Si", 0.8333, 0.5, 0.4553], ["Si", 0.0, 0.8333, 0.4553], ["Si", 0.0, 0.3333, 0.4553], ["C", 1.0, 0.5, 0.441], ["C", 0.1667, 0.8333, 0.441], ["C", 0.0, 0.0, 0.441], ["C", 0.1667, 0.3333, 0.441], ["C", 0.3333, 0.6667, 0.441], ["C", 0.3333, 0.1667, 0.441], ["C", 0.5, 0.5, 0.441], ["C", 0.6667, 0.8333, 0.441], ["C", 0.5, 1.0, 0.441], ["C", 0.6667, 0.3333, 0.441], ["C", 0.8333, 0.6667, 0.441], ["C", 0.8333, 0.1667, 0.441], ["Si", 1.0, 0.5, 0.3976], ["Si", 0.1667, 0.8333, 0.3976], ["Si", 0.0, 0.0, 0.3976], ["Si", 0.1667, 0.3333, 0.3976], ["Si", 0.3333, 0.6667, 0.3976], ["Si", 0.3333, 0.1667, 0.3976], ["Si", 0.5, 0.5, 0.3976], ["Si", 0.6667, 0.8333, 0.3976], ["Si", 0.5, 1.0, 0.3976], ["Si", 0.6667, 0.3333, 0.3976], ["Si", 0.8333, 0.6667, 0.3976], ["Si", 0.8333, 0.1667, 0.3976], ["C", 0.1667, 0.6667, 0.3831], ["C", 0.3333, 0.0, 0.3831], ["C", 0.1667, 0.1667, 0.3831], ["C", 0.3333, 0.5, 0.3831], ["C", 0.5, 0.8333, 0.3831], ["C", 0.5, 0.3333, 0.3831], ["C", 0.6667, 0.6667, 0.3831], ["C", 0.8333, 0.0, 0.3831], ["C", 0.6667, 0.1667, 0.3831], ["C", 0.8333, 0.5, 0.3831], ["C", 0.0, 0.8333, 0.3831], ["C", 0.0, 0.3333, 0.3831], ["H", 0.1667, 0.6667, 0.3586], ["H", 0.3333, 0.0, 0.3586], ["H", 0.1667, 0.1667, 0.3586], ["H", 0.3333, 0.5, 0.3586], ["H", 0.5, 0.8333, 0.3586], ["H", 0.5, 0.3333, 0.3586], ["H", 0.6667, 0.6667, 0.3586], ["H", 0.8333, 0.0, 0.3586], ["H", 0.6667, 0.1667, 0.3586], ["H", 0.8333, 0.5, 0.3586], ["H", 0.0, 0.8333, 0.3586], ["H", 0.0, 0.3333, 0.3586], ["Si", 0.9993, 0.5014, 0.9996], ["Si", 0.1664, 0.8307, 0.0012], ["Si", 0.0007, 0.9992, 0.9994], ["Si", 0.1651, 0.3305, 0.9986], ["Si", 0.3353, 0.6666, 0.0001], ["Si", 0.3331, 0.1665, 0.9998], ["Si", 0.5032, 0.4972, 0.0001], ["Si", 0.6632, 0.8278, 0.9987], ["Si", 0.4998, 0.9975, 0.0009], ["Si", 0.6663, 0.3287, 0.9997], ["Si", 0.8339, 0.6658, 0.0014], ["Si", 0.8361, 0.1655, 0.001], ["C", 0.1677, 0.6649, 0.0146], ["C", 0.3327, 0.9988, 0.0138], ["C", 0.1671, 0.1659, 0.0142], ["C", 0.3345, 0.4982, 0.013], ["C", 0.5003, 0.8323, 0.0147], ["C", 0.501, 0.3309, 0.0144], ["C", 0.6673, 0.6649, 0.0143], ["C", 0.832, 0.9961, 0.0138], ["C", 0.6673, 0.164, 0.0144], ["C", 0.8315, 0.4968, 0.0144], ["C", 0.0014, 0.8333, 0.0147], ["C", 0.0012, 0.3353, 0.0138], ["Si", 0.1668, 0.666, 0.0578], ["Si", 0.3328, 0.9996, 0.0577], ["Si", 0.1668, 0.1666, 0.0574], ["Si", 0.3333, 0.4994, 0.0571], ["Si", 0.5003, 0.8332, 0.0578], ["Si", 0.5002, 0.3331, 0.0577], ["Si", 0.6667, 0.6664, 0.0577], ["Si", 0.8326, 0.9987, 0.0573], ["Si", 0.6668, 0.1661, 0.0578], ["Si", 0.8325, 0.4988, 0.0577], ["Si", 0.0004, 0.8338, 0.0579], ["Si", 0.0005, 0.3342, 0.0574], ["C", 0.1667, 0.5, 0.0721], ["C", 0.3333, 0.8333, 0.0721], ["C", 0.1667, 1.0, 0.0721], ["C", 0.3333, 0.3333, 0.0721], ["C", 0.5, 0.6667, 0.0721], ["C", 0.5, 0.1667, 0.0721], ["C", 0.6667, 0.5, 0.0721], ["C", 0.8333, 0.8333, 0.0721], ["C", 0.6667, 1.0, 0.0721], ["C", 0.8333, 0.3333, 0.0721], ["C", 0.0, 0.6667, 0.0721], ["C", 0.0, 0.1667, 0.0721], ["Si", 0.1667, 0.5, 0.1155], ["Si", 0.3333, 0.8333, 0.1155], ["Si", 0.1667, 1.0, 0.1155], ["Si", 0.3333, 0.3333, 0.1155], ["Si", 0.5, 0.6667, 0.1155], ["Si", 0.5, 0.1667, 0.1155], ["Si", 0.6667, 0.5, 0.1155], ["Si", 0.8333, 0.8333, 0.1155], ["Si", 0.6667, 1.0, 0.1155], ["Si", 0.8333, 0.3333, 0.1155], ["Si", 0.0, 0.6667, 0.1155], ["Si", 0.0, 0.1667, 0.1155], ["C", 0.1667, 0.6667, 0.13], ["C", 0.3333, 0.0, 0.13], ["C", 0.1667, 0.1667, 0.13], ["C", 0.3333, 0.5, 0.13], ["C", 0.5, 0.8333, 0.13], ["C", 0.5, 0.3333, 0.13], ["C", 0.6667, 0.6667, 0.13], ["C", 0.8333, 0.0, 0.13], ["C", 0.6667, 0.1667, 0.13], ["C", 0.8333, 0.5, 0.13], ["C", 0.0, 0.8333, 0.13], ["C", 0.0, 0.3333, 0.13], ["Si", 0.1667, 0.6667, 0.1733], ["Si", 0.3333, 0.0, 0.1733], ["Si", 0.1667, 0.1667, 0.1733], ["Si", 0.3333, 0.5, 0.1733], ["Si", 0.5, 0.8333, 0.1733], ["Si", 0.5, 0.3333, 0.1733], ["Si", 0.6667, 0.6667, 0.1733], ["Si", 0.8333, 0.0, 0.1733], ["Si", 0.6667, 0.1667, 0.1733], ["Si", 0.8333, 0.5, 0.1733], ["Si", 0.0, 0.8333, 0.1733], ["Si", 0.0, 0.3333, 0.1733], ["C", 1.0, 0.5, 0.1876], ["C", 0.1667, 0.8333, 0.1876], ["C", 0.0, 0.0, 0.1876], ["C", 0.1667, 0.3333, 0.1876], ["C", 0.3333, 0.6667, 0.1876], ["C", 0.3333, 0.1667, 0.1876], ["C", 0.5, 0.5, 0.1876], ["C", 0.6667, 0.8333, 0.1876], ["C", 0.5, 1.0, 0.1876], ["C", 0.6667, 0.3333, 0.1876], ["C", 0.8333, 0.6667, 0.1876], ["C", 0.8333, 0.1667, 0.1876], ["Si", 1.0, 0.5, 0.231], ["Si", 0.1667, 0.8333, 0.231], ["Si", 0.0, 0.0, 0.231], ["Si", 0.1667, 0.3333, 0.231], ["Si", 0.3333, 0.6667, 0.231], ["Si", 0.3333, 0.1667, 0.231], ["Si", 0.5, 0.5, 0.231], ["Si", 0.6667, 0.8333, 0.231], ["Si", 0.5, 1.0, 0.231], ["Si", 0.6667, 0.3333, 0.231], ["Si", 0.8333, 0.6667, 0.231], ["Si", 0.8333, 0.1667, 0.231], ["C", 0.1667, 0.6667, 0.2455], ["C", 0.3333, 0.0, 0.2455], ["C", 0.1667, 0.1667, 0.2455], ["C", 0.3333, 0.5, 0.2455], ["C", 0.5, 0.8333, 0.2455], ["C", 0.5, 0.3333, 0.2455], ["C", 0.6667, 0.6667, 0.2455], ["C", 0.8333, 0.0, 0.2455], ["C", 0.6667, 0.1667, 0.2455], ["C", 0.8333, 0.5, 0.2455], ["C", 0.0, 0.8333, 0.2455], ["C", 0.0, 0.3333, 0.2455], ["H", 0.1667, 0.6667, 0.27], ["H", 0.3333, 0.0, 0.27], ["H", 0.1667, 0.1667, 0.27], ["H", 0.3333, 0.5, 0.27], ["H", 0.5, 0.8333, 0.27], ["H", 0.5, 0.3333, 0.27], ["H", 0.6667, 0.6667, 0.27], ["H", 0.8333, 0.0, 0.27], ["H", 0.6667, 0.1667, 0.27], ["H", 0.8333, 0.5, 0.27], ["H", 0.0, 0.8333, 0.27], ["H", 0.0, 0.3333, 0.27], ["Zr", 0.6415, 0.9898, 0.6969], ["O", 0.3037, 0.1109, 0.7716], ["Zr", 0.2779, 0.1758, 0.8164], ["O", 0.1549, 0.8098, 0.9624], ["O", 0.554, 0.9397, 0.9093], ["O", 0.3507, 0.3491, 0.8497], ["Zr", 0.2571, 0.6429, 0.8581], ["O", 0.9509, 0.956, 0.8961], ["O", 0.6526, 0.3419, 0.6637], ["O", 0.4443, 0.5559, 0.737], ["Zr", 0.9453, 0.3604, 0.7015], ["Zr", 0.4385, 0.0634, 0.8666], ["O", 0.6037, 0.842, 0.726], ["O", 0.8424, 0.1682, 0.9634], ["Si", 0.9935, 0.6725, 0.9484], ["Si", 0.5059, 0.3242, 0.6783], ["O", 0.8478, 0.6745, 0.6662], ["O", 0.704, 0.4924, 0.8332], ["O", 0.9252, 0.7887, 0.8408], ["Zr", 0.3462, 0.0167, 0.6968], ["O", 0.2212, 0.018, 0.8489], ["Zr", 0.5472, 0.5374, 0.825], ["O", 0.4966, 0.9965, 0.9627], ["Zr", 0.5466, 0.8752, 0.819], ["O", 0.3442, 0.6774, 0.9622], ["O", 0.4926, 0.0041, 0.6644], ["Si", 0.768, 0.0954, 0.7661], ["O", 0.8794, 0.3881, 0.8316], ["O", 0.493, 0.2548, 0.7117], ["O", 0.1513, 0.2552, 0.8983], ["Zr", 0.9052, 0.9242, 0.8089], ["O", 0.7992, 0.9623, 0.7732], ["O", 0.6872, 0.7073, 0.7979], ["O", 0.617, 0.047, 0.7857], ["O", 0.9977, 0.7001, 0.9132], ["O", 0.2278, 0.812, 0.765], ["O", 0.1938, 0.4214, 0.7811], ["O", 0.7503, 0.9262, 0.8397], ["O", 0.3802, 0.8652, 0.8424], ["O", 0.6399, 0.8033, 0.9618], ["Zr", 0.0555, 0.3536, 0.8145], ["O", 0.1607, 0.9451, 0.7245], ["O", 0.3475, 0.6507, 0.6676], ["O", 0.9956, 0.9957, 0.6668], ["O", 0.3604, 0.1804, 0.6632], ["O", 0.6685, 0.8619, 0.6661], ["Zr", 0.6559, 0.7248, 0.7506], ["O", 0.6562, 0.309, 0.9617], ["O", 0.1547, 0.4353, 0.8546], ["O", 0.8708, 0.2371, 0.7867], ["O", 0.6549, 0.5202, 0.743], ["O", 0.1528, 0.3452, 0.6676], ["O", 0.9838, 0.4883, 0.6664], ["Zr", 0.2461, 0.6269, 0.7689], ["Zr", 0.9298, 0.5976, 0.8238], ["O", 0.0639, 0.1422, 0.8174], ["O", 0.3439, 0.1742, 0.9621], ["O", 0.5919, 0.2179, 0.9054], ["Si", 0.765, 0.4633, 0.7548], ["O", 0.8354, 0.1257, 0.9074], ["O", 0.9966, 0.5289, 0.9619], ["Zr", 0.4904, 0.3069, 0.933], ["O", 0.4702, 0.9862, 0.7211], ["Zr", 0.3492, 0.8346, 0.9301], ["Zr", 0.6762, 0.1317, 0.9326], ["O", 0.4476, 0.7398, 0.7829], ["O", 0.0505, 0.9046, 0.7837], ["O", 0.1736, 0.8586, 0.6675], ["O", 0.1333, 0.5909, 0.8092], ["O", 0.3354, 0.6703, 0.904], ["Zr", 0.7562, 0.9283, 0.8853], ["O", 0.6443, 0.7287, 0.9002], ["O", 0.6288, 0.0871, 0.8472], ["O", 0.1439, 0.4975, 0.7228], ["O", 0.843, 0.7983, 0.7275], ["O", 0.5126, 0.4921, 0.962], ["O", 0.4306, 0.4446, 0.9076], ["O", 0.4769, 0.1952, 0.8299], ["Zr", 0.4966, 0.643, 0.9313], ["O", 0.0032, 0.006, 0.9622], ["O", 0.4859, 0.4631, 0.6678], ["O", 0.6468, 0.3159, 0.7723], ["Si", 0.3104, 0.3124, 0.8855], ["O", 0.0853, 0.6848, 0.8591], ["O", 0.7938, 0.1432, 0.7297], ["Zr", 0.3046, 0.4881, 0.6996], ["Zr", 0.0667, 0.8542, 0.8779], ["O", 0.1503, 0.3171, 0.9615], ["O", 0.8882, 0.5742, 0.7782], ["Zr", 0.6821, 0.2454, 0.8138], ["O", 0.3594, 0.1948, 0.8957], ["O", 0.8418, 0.4332, 0.7257], ["O", 0.8544, 0.6713, 0.964], ["O", 0.8233, 0.1777, 0.6685], ["O", 0.2781, 0.3014, 0.7185], ["O", 0.2763, 0.9135, 0.8988], ["Si", 0.1875, 0.9378, 0.7621], ["Zr", 0.4321, 0.35, 0.7482], ["O", 0.4249, 0.384, 0.7943], ["Zr", 0.0157, 0.155, 0.9325], ["Zr", 0.972, 0.8377, 0.6939], ["O", 0.4634, 0.6681, 0.842]]}, "definitions": "The barrier for holes is the channel's valence edge less the insulator's, and that for electrons is the insulator's conduction edge less the channel's. By our own rule, the glass's valence edge passes over one filled level for every 20 anions, which in oxides usually puts it 0.2 to 0.7 eV under the highest, and with nitrogen can put it further. Its conduction edge passes over up to as many empty levels that are spread over fewer than ten atoms.", "run_times": ["r²SCAN and HSE06 on the channel's crystal (8 atoms): 8 s on 16 vCPUs (Intel Xeon).", "melt, quench and vibrations of the glass with PET-MAD, 6 runs (105 atoms): 1,976 to 2,163 s each on 4 vCPUs (AMD EPYC).", "r²SCAN relaxation of the glass in the DFT code, 6 runs (105 atoms): 172 to 545 s each on 16 vCPUs (AMD EPYC, Intel Xeon).", "levels of the glass in the DFT code, once with HSE06 and twice with dielectric-dependent PBE0, 6 runs (105 atoms): 219 to 463 s each on 16 vCPUs (AMD EPYC, Intel Xeon).", "melt and quench of the insulator on the channel with PET-MAD, 10 runs (270 atoms): 1,200 to 1,370 s each on 16 vCPUs (AMD EPYC).", "r²SCAN relaxation of the stack in the DFT code, 10 runs (366 atoms): 164 to 608 s each on 16 vCPUs (AMD EPYC, Intel Xeon)."]}